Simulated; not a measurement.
{"formula": "KLiSnBr6", "space_group": "P-31c", "property": "Bader charges", "method": {"name": "r²SCAN+rVV10, with Bader's analysis of the density", "program": "our DFT code", "known_error": "In our tests on over 100 crystals, our DFT code's and VASP's mean charges of an element differed by 0.01 e in the median, and by about 0.3 e at most, in perchlorates, where our DFT code's match a calculation with all the electrons."}, "notes": ["A Bader charge is not an oxidation state: in a salt it's usually smaller, and in an alloy it also counts how the atoms share the space.", "Our own script averages the atoms' charges, and gives any maximum of the density on a bond between two like atoms of a non-metal or metalloid to those atoms.", "The values leave out spin–orbit coupling.", "The remaining notes are on the crystal's structure and ground state.", "The gap of a halide in r²SCAN+rVV10 is typically 25 to 35% too narrow, by our tests."], "structure": {"cell": {"a": 6.904, "c": 13.929}, "sites": [["K", "2b", 0, 0, 0], ["Li", "2c", "1/3", "2/3", 0.25], ["Sn", "2d", "2/3", "1/3", 0.25], ["Br", "12i", 0.0093, 0.3732, 0.6408]], "relaxed_in": "r²SCAN+rVV10", "starting_structure": "a calculated one from the Alexandria database"}, "values": {"mean_charges_e": {"K": 0.85, "Li": 0.91, "Sn": 1.82, "Br": -0.6}, "mean_basin_volumes_Å3": {"K": 21.9, "Li": 3.8, "Sn": 14.6, "Br": 40.3}}, "ground_state": {"method": "r²SCAN+rVV10", "program": "our DFT code", "energy_above_hull_meV_per_atom": 43, "magnetic_order": "none"}, "run_times": {"this_property": ["Our DFT code, r²SCAN+rVV10 single point with Bader charges (18 atoms, 75 k-points): 12 s on 16 vCPUs (Intel Xeon)."]}}